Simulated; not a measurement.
{"formula": "TiV3Ga2C2", "space_group": "P3m1", "property": "Bader charges", "method": {"name": "r²SCAN, with Bader's analysis of the density", "program": "our DFT code", "known_error": "In our tests on over 100 crystals, our DFT code's and VASP's mean charges of an element differed by 0.01 e in the median, and by about 0.3 e at most, in perchlorates, where our DFT code's match a calculation with all the electrons."}, "notes": ["Sites are numbered by element in the order of the structure's list, and are given only where an element's atoms differ by 0.05 e or more.", "A Bader charge is not an oxidation state: in a salt it's usually smaller, and in an alloy it also counts how the atoms share the space.", "Our own script averages the atoms' charges, and gives any maximum of the density on a bond between two like atoms of a non-metal or metalloid to those atoms.", "Electrons between the atoms, as in an electride, count as an atom's unless the density has a maximum there."], "structure": {"cell": {"a": 2.945, "c": 12.966}, "sites": [["Ti", "1a", 0, 0, 0], ["V", "1a", 0, 0, 0.3321], ["V", "1b", "1/3", "2/3", 0.4998], ["V", "1b", "1/3", "2/3", 0.8227], ["Ga", "1a", 0, 0, 0.6611], ["Ga", "1b", "1/3", "2/3", 0.1706], ["C", "1c", "2/3", "1/3", 0.4156], ["C", "1c", "2/3", "1/3", 0.9072]], "relaxed_in": "r²SCAN", "starting_structure": "a calculated one, made by putting other elements into a structure from the Materials Project or the Crystallography Open Database and relaxing it with the learned potential PET-OMat"}, "values": {"mean_charges_e": {"Ti": 1.46, "V": 1.23, "Ga": -0.72, "C": -1.85}, "charges_of_unlike_sites_e": {"Ga1": -0.65, "Ga2": -0.78, "C1": -1.81, "C2": -1.9}, "mean_basin_volumes_Å3": {"Ti": 9.4, "V": 9.5, "Ga": 18.7, "C": 11.1}}, "ground_state": {"method": "r²SCAN", "program": "our DFT code", "energy_above_hull_meV_per_atom": 2, "magnetic_order": "none"}, "run_times": {"this_property": ["Our DFT code, r²SCAN single point with Bader charges (8 atoms, 972 k-points): 34 s on 4 vCPUs (AMD EPYC)."]}}